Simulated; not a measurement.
{"material": "HfC on InAs(110)", "family": "semiconductors under one contact", "design": {"semiconductor": "InAs", "face": "(110)", "contact": "HfC"}, "name": "HfC on InAs(110)", "semiconductor": "InAs", "semiconductor_face": "(110)", "contact": "HfC", "contact_structure": "rock salt", "contact_space_group": "Fm-3m", "spin": "none, so any magnetic order is left out", "terminating_element": null, "segregated_element": null, "method": "Periodic cells of alternating semiconductor and contact, each with two interfaces and its own orientation of the contact, which takes the strain. The learned potential PET-MAD chose each cell's endings and arrangement. Our DFT code then relaxed all but the semiconductor's middle in r²SCAN (PAW, 480 eV). A barrier joins r²SCAN's Fermi level to the bulk's HSE06 band edges through the electrostatic potential in that middle, with spin–orbit coupling in the valence edge. It and the interface energy are means of the cell's two interfaces. The interface energy is against the bulk semiconductor and the strained contact, whose strain energy is the learned potential's, at the chemical potentials given, which are in the middle of any range that is left free, and against the pure element for any added atoms. That with no reservoir has each cell at the potentials that favour it least, of those that the two crystals allow. A relaxation has settled once its forces are under 0.12 eV/Å and the next step promises under 0.03 eV, or once they are under 0.35 eV/Å and two steps have gained under 0.03 eV.", "check_against_measurements": {"summary": "The calculated electron barriers were compared with 84 published values, for cleanly laid metals and a few silicides on 16 semiconductors, and their difference between two semiconductors under one contact was 0.42 eV off (root mean square), or 0.38 eV without two partly finished cases. Diamond, SiC, GaN and ZnO were then set aside, as their barriers had been 0.6 to 1.2 eV off in separate checks of changing the contact, and on the other eleven it was 0.30 eV off, against 0.58 eV for predicting none, with barriers that were 0.16 eV too low on average, and nearly 0.4 eV on ZnS, ZnTe and CdTe. The difference between two contacts on one III–V crystal was worse than predicting none, and so was that between two nitrides or other such compounds on Si or Ge. On Ge, counting a later comparison, six of the seven contacts that were calculated under 0.35 eV measure 0.49 to 0.60. The ordered alloys, InAs, GaSb, AlSb, AlP, BP, BAs, BeTe, CdSe, the polar faces of CdS, compound contacts on any of these but Si and Ge, hole barriers, interface energies and the effect of changing the face are unchecked.", "properties": {"electron barrier": {"bar": "missed, with an error in a change of 0.42 eV, against a bar of 0.40 and 1.50 for predicting no change, once two partly finished cases are counted", "least_change_taken_as_resolved": "0.45 eV"}}, "failed": {"a barrier's change between two contacts on one III–V crystal": "an error in a change of 0.22 eV, against a bar of 0.40 and 0.17 for predicting no change", "a barrier's change between two nitrides or other such compounds on Si or Ge": "an error in a change of 0.36 eV, against a bar of 0.40 and 0.26 for predicting no change"}}, "notes": ["with one cell, the barrier is that of the arrangement found, and another search could give a different one", "arsenic's chemical potential is against its layers as r²SCAN relaxed them, which lie much further apart than in grey arsenic", "every interface is clean and at 0 K; the search lets the outer 3 to 4 Å of each crystal mix, which for a reactive metal can take up most or all of the contact, as that may be only 11 Å thick", "the search is short and can miss the lowest arrangement, and the barriers have no image lowering or band bending", "the k-mesh is shifted to leave out the zone's centre, so states at a band's very edge aren't sampled; a negative barrier means that the Fermi level lies in the band, and its size is rough", "VASP supplied the band edges' small steps from the k-mesh to the true extrema, and the spin–orbit shift"], "caution": "Some of these results are doubtful; see the notes after them.", "electron_barrier_eV": -0.66, "hole_barrier_eV": 0.91, "hse06_band_gap_eV": 0.25, "interface_energy_J_per_m2": 0.58, "interface_energy_with_no_reservoir_J_per_m2": 1.68, "values_are": "means over the cells", "cells_without_a_result": 0, "barrier_standard_error_eV": 0.14, "barrier_standard_error_is": "from the 0.14 eV by which such a contact's cells usually scatter", "chemical_potentials_against_the_elements_eV": {"In": -0.39, "As": -0.39, "Hf": -1.14, "C": -1.14}, "cells": [{"contact_face": "(111)", "contact_strains_percent": [4.7, -1.8], "area_angstrom2": 105.5, "formula": "C55As53Hf66In48", "electron_barrier_eV": -0.66, "hole_barrier_eV": 0.91, "interface_energy_J_per_m2": 0.58, "rough_electron_barriers_at_the_semiconductors_upper_and_lower_faces_from_the_field_in_its_middle_eV": [-0.78, -0.54], "depth_of_the_deepest_atom_whose_bonding_differs_from_the_bulks_angstrom": 4.1, "k_mesh": [4, 2, 1], "largest_force_eV_per_angstrom": 0.101, "relaxation_settled": true, "thickest_mixed_layer_angstrom": 0.0, "contact_atoms": 121, "contact_atoms_over_3.6_angstrom_from_the_semiconductors": 90, "structure_from_the_learned_potential": {"lattice_angstrom": [[8.638, 0.0, 0.0], [0.0, 12.216, 0.0], [-1.751, -5.9, 41.909]], "species": ["Hf", "Hf", "Hf", "Hf", "Hf", "Hf", "Hf", "Hf", "Hf", "Hf", "Hf", "C", "C", "C", "C", "C", "C", "C", "C", "C", "C", "C", "Hf", "Hf", "Hf", "Hf", "Hf", "Hf", "Hf", "Hf", "Hf", "Hf", "Hf", "As", "As", "As", "As", "As", "As", "As", "In", "In", "In", "In", "In", "In", "In", "In", "As", "As", "As", "As", "In", "As", "In", "As", "In", "As", "In", "As", "In", "As", "In", "As", "In", "As", "In", "As", "In", "As", "In", "As", "In", "As", "In", "As", "In", "As", "In", "As", "In", "As", "In", "As", "In", "As", "In", "As", "In", "As", "In", "As", "In", "As", "In", "As", "In", "As", "In", "As", "As", "As", "In", "In", "As", "As", "In", "In", "In", "In", "As", "As", "In", "In", "As", "As", "As", "As", "As", "As", "In", "In", "In", "In", "In", "In", "In", "In", "As", "As", "As", "As", "As", "As", "Hf", "Hf", "Hf", "Hf", "Hf", "Hf", "Hf", "Hf", "Hf", "Hf", "Hf", "C", "C", "C", "C", "C", "C", "C", "C", "C", "C", "C", "Hf", "Hf", "Hf", "Hf", "Hf", "Hf", "Hf", "Hf", "Hf", "Hf", "Hf", "C", "C", "C", "C", "C", "C", "C", "C", "C", "C", "C", "Hf", "Hf", "Hf", "Hf", "Hf", "Hf", "Hf", "Hf", "Hf", "Hf", "Hf", "C", "C", "C", "C", "C", "C", "C", "C", "C", "C", "C", "Hf", "Hf", "Hf", "Hf", "Hf", "Hf", "Hf", "Hf", "Hf", "Hf", "Hf", "C", "C", "C", "C", "C", "C", "C", "C", "C", "C", "C"], "cartesian_positions_angstrom": [[6.657, 5.028, -14.942], [5.096, 10.577, -14.924], [7.45, 8.37, -14.925], [4.287, 7.242, -14.925], [5.882, 1.696, -14.918], [1.173, 6.153, -14.914], [0.38, 2.8, -14.909], [8.242, 11.685, -14.905], [2.74, 0.588, -14.903], [3.503, 3.922, -14.903], [1.95, 9.472, -14.898], [7.99, 6.541, -13.53], [7.183, 3.177, -13.494], [4.83, 5.411, -13.483], [3.28, 10.955, -13.481], [6.428, 12.069, -13.482], [5.634, 8.735, -13.487], [0.125, 9.848, -13.452], [2.469, 7.621, -13.452], [4.053, 2.095, -13.446], [0.937, 0.955, -13.439], [1.703, 4.288, -13.435], [6.125, 6.899, -12.404], [5.323, 3.561, -12.393], [8.5, 4.684, -12.379], [4.565, 0.188, -12.341], [0.596, 7.967, -12.328], [3.817, 9.108, -12.33], [7.724, 1.314, -12.314], [6.924, 10.277, -12.294], [1.44, 11.314, -12.266], [2.181, 2.402, -12.246], [2.993, 5.798, -12.232], [4.461, 7.193, -10.42], [-0.003, 2.98, -10.394], [2.83, 0.437, -10.398], [0.829, 6.148, -10.343], [8.26, 11.585, -10.309], [4.946, 10.525, -10.234], [4.102, 4.266, -10.018], [5.968, 1.989, -9.946], [6.982, 8.575, -9.893], [2.164, 8.845, -9.856], [2.223, 2.691, -9.078], [4.23, 11.899, -7.743], [4.479, 6.054, -7.694], [8.394, 12.133, -7.635], [0.263, 6.155, -7.568], [6.689, 7.569, -7.515], [2.371, 7.711, -7.498], [6.233, 1.397, -7.479], [2.04, 1.132, -7.102], [2.16, 3.054, -5.399], [0.0, 10.689, -5.399], [2.16, 9.162, -5.399], [0.0, 4.581, -5.399], [6.478, 3.054, -5.399], [4.319, 10.689, -5.399], [6.478, 9.162, -5.399], [4.319, 4.581, -5.399], [4.319, 6.108, -3.239], [2.16, 1.527, -3.239], [4.319, 12.216, -3.239], [2.16, 7.635, -3.239], [0.0, 6.108, -3.239], [6.478, 1.527, -3.239], [0.0, 12.216, -3.239], [6.478, 7.635, -3.239], [6.478, 9.162, -1.08], [4.319, 4.581, -1.08], [6.478, 3.054, -1.08], [4.319, 10.689, -1.08], [2.16, 9.162, -1.08], [0.0, 4.581, -1.08], [2.16, 3.054, -1.08], [0.0, 10.689, -1.08], [0.0, 0.0, 1.08], [6.478, 7.635, 1.08], [0.0, 6.108, 1.08], [6.478, 1.527, 1.08], [4.319, 0.0, 1.08], [2.16, 7.635, 1.08], [4.319, 6.108, 1.08], [2.16, 1.527, 1.08], [2.16, 3.054, 3.239], [0.0, 10.689, 3.239], [2.16, 9.162, 3.239], [0.0, 4.581, 3.239], [6.478, 3.054, 3.239], [4.319, 10.689, 3.239], [6.478, 9.162, 3.239], [4.319, 4.581, 3.239], [4.319, 6.108, 5.399], [2.16, 1.527, 5.399], [4.319, 0.0, 5.399], [2.16, 7.635, 5.399], [0.0, 6.108, 5.399], [6.478, 1.527, 5.399], [0.0, 0.0, 5.399], [6.478, 7.635, 5.399], [4.324, 10.532, 7.465], [8.606, 10.6, 7.493], [2.192, 3.118, 7.508], [6.462, 3.133, 7.511], [0.019, 4.619, 7.587], [4.318, 4.682, 7.61], [2.123, 9.086, 7.607], [6.49, 9.046, 7.61], [8.562, 0.101, 9.43], [4.37, 12.121, 9.49], [2.202, 1.358, 9.487], [6.388, 1.531, 9.619], [4.253, 6.234, 9.764], [0.046, 6.072, 9.797], [6.528, 7.598, 9.909], [2.102, 7.743, 9.957], [8.622, 4.098, 11.61], [4.068, 4.418, 11.686], [0.013, 11.074, 11.695], [4.503, 10.744, 11.73], [2.163, 2.601, 11.747], [6.252, 2.967, 11.821], [6.707, 9.306, 11.928], [2.15, 9.552, 11.972], [8.629, 0.015, 14.061], [4.684, 11.854, 14.06], [0.035, 4.531, 14.108], [3.689, 4.946, 14.163], [2.502, 1.524, 14.343], [5.942, 2.326, 14.467], [1.419, 6.883, 14.487], [6.355, 5.92, 14.556], [7.16, 9.167, 14.576], [2.064, 10.1, 14.638], [7.836, 7.254, 16.43], [3.914, 2.804, 16.457], [0.789, 1.759, 16.493], [8.636, 10.525, 16.495], [6.304, 0.618, 16.508], [7.02, 3.941, 16.511], [3.086, 11.703, 16.526], [5.49, 9.539, 16.549], [2.343, 8.346, 16.58], [1.599, 5.097, 16.582], [4.74, 6.166, 16.631], [4.444, 0.981, 17.627], [1.264, 12.103, 17.635], [2.078, 3.178, 17.645], [7.569, 2.078, 17.651], [6.776, 10.955, 17.655], [0.506, 8.726, 17.662], [8.359, 5.415, 17.666], [5.201, 4.299, 17.67], [6.01, 7.67, 17.679], [3.633, 9.88, 17.705], [2.861, 6.512, 17.746], [8.111, 0.242, 19.094], [2.612, 1.364, 19.097], [5.75, 2.458, 19.099], [7.321, 9.118, 19.108], [0.251, 3.573, 19.106], [4.962, 11.356, 19.11], [1.032, 6.9, 19.127], [1.827, 10.25, 19.123], [6.559, 5.804, 19.13], [3.405, 4.676, 19.133], [4.184, 8.033, 19.141], [5.476, 9.501, 20.384], [2.328, 8.389, 20.385], [7.823, 7.271, 20.384], [6.257, 0.61, 20.368], [3.113, 11.719, 20.371], [8.609, 10.607, 20.372], [7.044, 3.937, 20.371], [3.901, 2.821, 20.372], [0.76, 1.719, 20.364], [4.693, 6.161, 20.388], [1.544, 5.044, 20.382], [4.425, 0.984, 21.732], [1.282, 12.094, 21.732], [6.782, 10.98, 21.733], [5.217, 4.316, 21.74], [2.069, 3.203, 21.735], [7.566, 2.093, 21.729], [5.998, 7.647, 21.747], [2.857, 6.537, 21.744], [8.357, 5.422, 21.745], [3.641, 9.874, 21.743], [0.5, 8.762, 21.74], [4.938, 11.347, 23.052], [1.794, 10.238, 23.052], [7.295, 9.126, 23.057], [5.725, 2.461, 23.05], [2.581, 1.352, 23.048], [8.078, 0.242, 23.05], [6.511, 5.793, 23.058], [3.369, 4.683, 23.054], [0.227, 3.572, 23.052], [4.153, 8.016, 23.057], [1.011, 6.904, 23.056], [3.88, 2.83, 24.367], [0.739, 1.726, 24.366], [6.237, 0.612, 24.368], [4.67, 6.164, 24.375], [1.528, 5.054, 24.375], [7.027, 3.944, 24.373], [5.453, 9.495, 24.372], [2.311, 8.388, 24.376], [7.811, 7.274, 24.378], [3.093, 11.716, 24.366], [8.59, 10.607, 24.373], [4.398, 0.984, 25.718], [1.262, 12.088, 25.728], [6.762, 10.974, 25.731], [5.195, 4.32, 25.727], [2.046, 3.204, 25.728], [7.549, 2.095, 25.726], [5.979, 7.646, 25.735], [2.834, 6.536, 25.732], [8.336, 5.424, 25.738], [3.612, 9.866, 25.725], [0.478, 8.757, 25.736]]}, "structure_relaxed_in_r2scan": {"lattice_angstrom": [[8.638, 0.0, 0.0], [0.0, 12.216, 0.0], [-1.742, -5.893, 41.913]], "species": ["Hf", "Hf", "Hf", "Hf", "Hf", "Hf", "Hf", "Hf", "Hf", "Hf", "Hf", "C", "C", "C", "C", "C", "C", "C", "C", "C", "C", "C", "Hf", "Hf", "Hf", "Hf", "Hf", "Hf", "Hf", "Hf", "Hf", "Hf", "Hf", "As", "As", "As", "As", "As", "As", "As", "In", "In", "In", "In", "In", "In", "In", "In", "As", "As", "As", "As", "In", "As", "In", "As", "In", "As", "In", "As", "In", "As", "In", "As", "In", "As", "In", "As", "In", "As", "In", "As", "In", "As", "In", "As", "In", "As", "In", "As", "In", "As", "In", "As", "In", "As", "In", "As", "In", "As", "In", "As", "In", "As", "In", "As", "In", "As", "In", "As", "As", "As", "In", "In", "As", "As", "In", "In", "In", "In", "As", "As", "In", "In", "As", "As", "As", "As", "As", "As", "In", "In", "In", "In", "In", "In", "In", "In", "As", "As", "As", "As", "As", "As", "Hf", "Hf", "Hf", "Hf", "Hf", "Hf", "Hf", "Hf", "Hf", "Hf", "Hf", "C", "C", "C", "C", "C", "C", "C", "C", "C", "C", "C", "Hf", "Hf", "Hf", "Hf", "Hf", "Hf", "Hf", "Hf", "Hf", "Hf", "Hf", "C", "C", "C", "C", "C", "C", "C", "C", "C", "C", "C", "Hf", "Hf", "Hf", "Hf", "Hf", "Hf", "Hf", "Hf", "Hf", "Hf", "Hf", "C", "C", "C", "C", "C", "C", "C", "C", "C", "C", "C", "Hf", "Hf", "Hf", "Hf", "Hf", "Hf", "Hf", "Hf", "Hf", "Hf", "Hf", "C", "C", "C", "C", "C", "C", "C", "C", "C", "C", "C"], "cartesian_positions_angstrom": [[6.669, 5.029, -14.949], [5.11, 10.599, -14.93], [7.462, 8.378, -14.939], [4.302, 7.255, -14.943], [5.894, 1.706, -14.926], [1.184, 6.151, -14.93], [0.392, 2.804, -14.926], [8.244, 11.698, -14.909], [2.736, 0.581, -14.919], [3.518, 3.921, -14.922], [1.959, 9.477, -14.922], [8.011, 6.559, -13.541], [7.193, 3.174, -13.509], [4.838, 5.419, -13.477], [3.305, 10.971, -13.481], [6.449, 12.072, -13.48], [5.642, 8.729, -13.482], [0.141, 9.858, -13.456], [2.482, 7.628, -13.449], [4.072, 2.12, -13.442], [0.946, 0.972, -13.436], [1.706, 4.298, -13.43], [6.156, 6.9, -12.402], [5.355, 3.566, -12.372], [8.497, 4.69, -12.379], [4.577, 0.196, -12.334], [0.597, 7.974, -12.332], [3.828, 9.113, -12.331], [7.729, 1.334, -12.31], [6.949, 10.288, -12.282], [1.456, 11.312, -12.274], [2.2, 2.416, -12.262], [3.024, 5.812, -12.252], [4.444, 7.269, -10.441], [-0.086, 3.027, -10.35], [2.838, 0.476, -10.4], [0.796, 6.186, -10.336], [8.302, 11.562, -10.292], [5.039, 10.602, -10.238], [4.08, 4.225, -9.998], [5.872, 1.933, -9.948], [7.016, 8.564, -9.91], [2.141, 8.895, -9.866], [2.152, 2.704, -9.098], [4.224, 11.869, -7.782], [4.472, 6.032, -7.775], [8.403, 12.16, -7.648], [0.275, 6.173, -7.573], [6.684, 7.56, -7.506], [2.388, 7.719, -7.496], [6.219, 1.374, -7.451], [2.061, 1.135, -7.093], [2.16, 3.054, -5.399], [0.0, 10.689, -5.399], [2.16, 9.162, -5.399], [0.0, 4.581, -5.399], [6.478, 3.054, -5.399], [4.319, 10.689, -5.399], [6.478, 9.162, -5.399], [4.319, 4.581, -5.399], [4.319, 6.108, -3.239], [2.16, 1.527, -3.239], [4.319, 12.216, -3.239], [2.16, 7.635, -3.239], [0.0, 6.108, -3.239], [6.478, 1.527, -3.239], [0.0, 12.216, -3.239], [6.478, 7.635, -3.239], [6.478, 9.162, -1.08], [4.319, 4.581, -1.08], [6.478, 3.054, -1.08], [4.319, 10.689, -1.08], [2.16, 9.162, -1.08], [0.0, 4.581, -1.08], [2.16, 3.054, -1.08], [0.0, 10.689, -1.08], [0.0, 0.0, 1.08], [6.478, 7.635, 1.08], [0.0, 6.108, 1.08], [6.478, 1.527, 1.08], [4.319, 0.0, 1.08], [2.16, 7.635, 1.08], [4.319, 6.108, 1.08], [2.16, 1.527, 1.08], [2.16, 3.054, 3.239], [0.0, 10.689, 3.239], [2.16, 9.162, 3.239], [0.0, 4.581, 3.239], [6.478, 3.054, 3.239], [4.319, 10.689, 3.239], [6.478, 9.162, 3.239], [4.319, 4.581, 3.239], [4.319, 6.108, 5.399], [2.16, 1.527, 5.399], [4.319, 0.0, 5.399], [2.16, 7.635, 5.399], [0.0, 6.108, 5.399], [6.478, 1.527, 5.399], [0.0, 0.0, 5.399], [6.478, 7.635, 5.399], [4.329, 10.533, 7.454], [8.605, 10.603, 7.481], [2.198, 3.122, 7.522], [6.461, 3.14, 7.522], [0.022, 4.62, 7.582], [4.319, 4.69, 7.602], [2.127, 9.087, 7.623], [6.493, 9.038, 7.629], [8.559, 0.112, 9.428], [4.377, 12.12, 9.498], [2.209, 1.361, 9.476], [6.388, 1.548, 9.613], [4.253, 6.226, 9.786], [0.057, 6.051, 9.826], [6.536, 7.59, 9.906], [2.101, 7.746, 9.954], [8.635, 4.07, 11.615], [4.074, 4.398, 11.682], [0.005, 11.078, 11.675], [4.502, 10.727, 11.713], [2.181, 2.573, 11.768], [6.256, 2.966, 11.855], [6.717, 9.3, 11.94], [2.143, 9.561, 11.999], [8.556, -0.034, 14.077], [4.676, 11.773, 14.091], [0.059, 4.503, 14.134], [3.678, 4.925, 14.18], [2.501, 1.576, 14.347], [5.997, 2.293, 14.469], [1.512, 6.868, 14.439], [6.367, 5.94, 14.528], [7.105, 9.194, 14.565], [2.017, 10.104, 14.635], [7.815, 7.254, 16.482], [3.9, 2.817, 16.474], [0.767, 1.762, 16.482], [8.625, 10.53, 16.517], [6.294, 0.606, 16.512], [7.025, 3.952, 16.518], [3.084, 11.69, 16.542], [5.464, 9.52, 16.568], [2.359, 8.348, 16.603], [1.595, 5.099, 16.571], [4.706, 6.197, 16.616], [4.439, 0.996, 17.629], [1.257, 12.109, 17.638], [2.062, 3.166, 17.646], [7.543, 2.08, 17.654], [6.759, 10.932, 17.656], [0.504, 8.731, 17.677], [8.355, 5.423, 17.678], [5.205, 4.326, 17.663], [6.012, 7.657, 17.7], [3.617, 9.896, 17.726], [2.836, 6.5, 17.761], [8.107, 0.251, 19.115], [2.598, 1.364, 19.113], [5.741, 2.451, 19.123], [7.315, 9.12, 19.143], [0.245, 3.582, 19.122], [4.947, 11.35, 19.132], [1.023, 6.904, 19.148], [1.807, 10.238, 19.141], [6.541, 5.8, 19.15], [3.393, 4.684, 19.15], [4.176, 8.031, 19.162], [5.473, 9.506, 20.393], [2.327, 8.392, 20.399], [7.818, 7.275, 20.394], [6.254, 0.621, 20.373], [3.108, 11.726, 20.379], [8.598, 10.609, 20.379], [7.039, 3.937, 20.375], [3.893, 2.824, 20.37], [0.751, 1.718, 20.37], [4.689, 6.164, 20.399], [1.54, 5.046, 20.393], [4.42, 0.984, 21.741], [1.283, 12.094, 21.74], [6.778, 10.983, 21.741], [5.212, 4.316, 21.75], [2.065, 3.206, 21.743], [7.565, 2.096, 21.741], [5.994, 7.649, 21.756], [2.853, 6.541, 21.755], [8.353, 5.426, 21.755], [3.637, 9.872, 21.751], [0.497, 8.762, 21.756], [4.942, 11.356, 23.057], [1.798, 10.244, 23.06], [7.3, 9.134, 23.064], [5.726, 2.468, 23.054], [2.586, 1.36, 23.053], [8.085, 0.249, 23.059], [6.516, 5.799, 23.067], [3.374, 4.686, 23.063], [0.232, 3.577, 23.059], [4.159, 8.025, 23.065], [1.016, 6.911, 23.066], [3.889, 2.84, 24.364], [0.746, 1.728, 24.362], [6.245, 0.619, 24.363], [4.68, 6.172, 24.373], [1.536, 5.063, 24.371], [7.035, 3.952, 24.372], [5.461, 9.501, 24.37], [2.321, 8.392, 24.377], [7.815, 7.281, 24.372], [3.103, 11.723, 24.366], [8.601, 10.615, 24.368], [4.414, 0.994, 25.728], [1.278, 12.101, 25.735], [6.778, 10.986, 25.735], [5.213, 4.335, 25.734], [2.062, 3.214, 25.741], [7.565, 2.111, 25.73], [5.994, 7.656, 25.738], [2.848, 6.544, 25.743], [8.355, 5.439, 25.747], [3.623, 9.879, 25.729], [0.496, 8.769, 25.747]]}}], "notes_on_the_results": {"notes": ["in cell 1 the two interfaces together are rich in the semiconductor's anions, as the search could choose among a face's endings and add atoms; a real contact with fewer to draw on could have another barrier", "at electron barriers under 0.11 eV the Fermi level is inside r²SCAN's own conduction band, whose electrons may hold the barrier up", "the search could add or remove atoms at the chemical potentials given, as if from a reservoir, and the interface energy includes what that gained; had the two crystals been their only source, with pure elements left over, the same cells would give 1.68 J/m², or less if those elements reacted in turn"]}, "run_times": ["structure search with the learned potential PET-MAD, 7 runs (106 to 226 atoms): 627 to 1,268 s each on 16 vCPUs (AMD EPYC).", "r²SCAN relaxation in our DFT code (222 atoms): 401 s on 60 vCPUs (AMD EPYC).", "r²SCAN single point in our DFT code (222 atoms): 863 s on 60 vCPUs (Intel Xeon)."]}